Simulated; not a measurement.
{"what": "Modifying a surface, as before an etch: added Cl, on bare W(110)", "coverage": "12 Cl atoms in the cell, which is 14.2 per nm², or 1 for each (1×1) cell of the unreconstructed face", "series": "The coverage changes, through 1, 3, 4, 6, 9 and 12 in the cell.", "method": "Plane-wave PAW DFT in our DFT code, with a smooth cutoff centred on 570 eV, a shifted 4×4 mesh, a dipole correction, and Gaussian smearing of 0.2 eV, extrapolated to zero. Slabs and gases were relaxed in r²SCAN+rVV10. RPBE and rev-vdW-DF2 are single points on the r²SCAN+rVV10 structures and lattice, and of those only rev-vdW-DF2 has dispersion. The cell keeps the untreated lattice, so a modified layer can be strained. Energies have no zero-point, thermal or spin–orbit terms, and none is a barrier. Each slab's energy had a search for lower electronic states, spin-polarised ones included. Each gas is the lowest of a few shapes, in each functional's own lowest spin, which needn't be the measured ground state.", "starting_surface": "W₆₀, over 84.8 Å². The slab was cut from the bulk crystal, with 5 atomic layers. The lowest 2 are held at the bulk's places.", "search": "Basin hopping with short anneals, on the learned potentials PET-MAD-XS and PET-MAD-S (1.6), which have no spin, tried 21,490 structures, with the added atoms on the surface, in its bonds and beneath it. From the lowest, 200 more were tried on another learned potential. In at least one round the lowest there didn't count, as part of its layer had come off or stood too high. The lowest structures on like materials, at a lower coverage (repeated at other sites) and with other added elements were also tried here, first on a learned potential. The surface's own atoms could move, but none was added or lost. A structure didn't count if a molecule had come off, if two like added atoms had bonded, if one lay among the held atoms, or if it stood over 6 Å above the starting top. DFT calculated 20 of them and relaxed 7, with PET-MAD-S choosing the optimiser's steps. DFT ranked them without spin, apart from the few that had a search for lower states, and then tried 18 of the others again with spin. The lowest in this cell needn't be the real surface's form, nor one that it can reach.", "known_errors": "This kind's check against measurements passed for structures, and missed for energies and levels. In r²SCAN+rVV10, 25 bond lengths of adatoms on metals, Si and Ge were off by a mean 1.3% (0.03 Å), and the commonest site was right in all 30 layers, though for I on Ni(100) the lowest structure was a rebuilt one, and not the measured overlayer. It overbound H, O, Cl and I on metals by a mean 12% of the bond to the free atom (0.41 eV in 14 cases, against a mark of 8%), and by 28% in the four with a halogen. On those 14, rev-vdW-DF2 erred by 12% and RPBE by 5%. They take the lowest calculated coverage, which can be below the measured one. In r²SCAN+rVV10, eight changes of a work function, ionisation energy or electron affinity were off by a mean 38% (0.51 eV, against a mark of 25%), and 11 of 12 measured signs were right. The largest error was 87% (2.6 eV), for O on diamond, where the search found a rebuilt layer that the real surface needn't have. Against nine measured enthalpies of reactions among main-group gases, the bare electronic energies were off by a mean 2% (0.16 eV) in r²SCAN+rVV10, 8% in RPBE, 5% in rev-vdW-DF2 and 2% in HSE06. Against four of tungsten's fluorides, which also lack spin–orbit coupling, r²SCAN+rVV10 overbound by a mean 7% (0.9 eV). Removal energies haven't been checked against measurements, and aren't etch rates. They can jump by several eV between coverages, with how well the hole heals. Of about 1,600 whose remaining atoms another calculation also reached, a fifth were over 10% lower with the rest in its lowest known form. RPBE's removal energies can be far below the others'. In one test each on Si, TiN and HfO₂, relaxing the slabs in RPBE at its own volume raised them by 1, 5 and 19% (up to 0.65 eV), which closed under a fifth of that difference. A second search, twice as hard and from another seed, ended over 0.05 eV a cell above or below the first in 3 of 78 plain overlayers, and in 33 of 76 rebuilt layers. Those 33 differed by a median 3% of the mean reaction energy (0.04 eV), and four by over 10%. On the same structures and one k-point, VASP differed from our DFT code by a mean 0.7% in both 173 reaction energies (0.01 eV) and 100 removal energies (0.03 eV). Lower structures can still have been missed. A rebuilt layer's shift of levels depends on the structure that its search ended in, which all the methods share. In 76 such layers a second search moved it by a mean 22% (0.24 eV) in r²SCAN+rVV10, and by up to 2 eV, with a change of sign. It moved 78 plain overlayers' shifts by a mean 4%, and seven of those by 0.05 to 0.5 eV.", "lowest_structure_in_r²SCAN+rVV10": "Back bonds broken in the cell: 6. Added atoms that lie beneath a neighbour: 2. Atoms other than H, N, O, S and halogens that lie over 1.2 Å from the starting places that they best match: 1 W (up to 6.7 Å; 1 lifted by over 1.5 Å, and at most 4.3).", "reaction_energies_eV (negative is downhill)": [{"reaction": "1/2 Cl₂(g) → Cl(surface)", "mean_from_the_starting_surface": {"r²SCAN+rVV10": -2.17, "RPBE": -1.54, "rev-vdW-DF2": -1.97}, "methods_on_its_sign": "they agree", "mean_from_9_to_12_in_the_cell": {"RPBE": -0.61, "rev-vdW-DF2": -0.61}}, {"reaction": "Cl(g) → Cl(surface)", "mean_from_the_starting_surface": {"r²SCAN+rVV10": -3.48, "RPBE": -2.84, "rev-vdW-DF2": -3.39}, "methods_on_its_sign": "they agree"}, {"reaction": "HCl(g) → Cl(surface) + 1/2 H₂(g)", "mean_from_the_starting_surface": {"r²SCAN+rVV10": -1.21, "RPBE": -0.64, "rev-vdW-DF2": -1.11}, "methods_on_its_sign": "they agree"}], "taking_off_an_atom": {"about": "The energy to take one atom of the surface into the gas, alone or with ligands from within 5 Å. PET-MAD-S ranked up to 12 unlike atoms that have enough within that reach, mostly with only their own and the nearest others, and DFT relaxed what the easiest of those left behind. That had no further search, so each value is an upper bound on its reaction's energy in this cell. A lone atom was taken from a modified site. Bonds and moves are net changes, since a like atom can drop into the hole. Only these products were tried.", "from_this_surface": [{"leaves_as": "WCl₄(g)", "its_unpaired_electrons_in_r²SCAN+rVV10": 2, "energy_eV": {"RPBE": -0.18, "rev-vdW-DF2": 1.06}, "methods_on_the_sign": "they disagree, though the two with dispersion agree", "bonds_cut": {"W–Cl": 2}, "net_bonds_gained_by_the_rest": {"W–Cl": 3}, "its_ligands": "It had 4 of its 4 ligands already.", "atoms_tried": 1, "largest_move_of_the_rest_Å": 1.37, "with_the_rest_in_its_lowest_known_form": {"about": "Another calculation reached a lower structure of the remaining atoms, by taking WCl off the surface with added Cl (9 in the cell). Getting there from this one may take several hops, which weren't calculated.", "energy_eV": {"r²SCAN+rVV10": 0.41, "RPBE": -0.87, "rev-vdW-DF2": 0.48}}}, {"leaves_as": "WCl₅(g)", "its_unpaired_electrons_in_r²SCAN+rVV10": 1, "energy_eV": {"RPBE": -0.52, "rev-vdW-DF2": 1.06}, "methods_on_the_sign": "they disagree, though the two with dispersion agree", "bonds_cut": {"W–Cl": 2}, "net_bonds_gained_by_the_rest": {"W–Cl": 2}, "its_ligands": "It had 5 of its 5 ligands already.", "atoms_tried": 1, "largest_move_of_the_rest_Å": 1.72}], "from_the_starting_surface": [{"leaves_as": "W(g)", "its_unpaired_electrons_in_r²SCAN+rVV10": 6, "energy_eV": {"r²SCAN+rVV10": 10.45, "RPBE": 9.5, "rev-vdW-DF2": 10.59}, "methods_on_the_sign": "they agree", "bonds_cut": {"W–W": 6}, "atoms_tried": 1, "largest_move_of_the_rest_Å": 0.06}]}, "the_modified_layer": {"about": "All in r²SCAN+rVV10, as means over each group. For the surface's own atoms, two numbers are the values before and after the modification. Bonds are judged by distance. A back bond joins two of the starting surface's atoms, other than H and terminal groups, and counts as broken once it's 25% longer or another atom has gone into it. ICOHP (more negative for a stronger covalent bond, and not a bond energy) and the bond order ICOBI come from our DFT code's own, still provisional projection, and compare only between bonds of the same elements. Bader's charges are left out where their basins are in doubt. Löwdin's depend on the projection, and show only trends.", "added_atoms": [{"atoms": "4 Cl, bonded to 3 W", "height_over_those_Å": 1.71, "Bader_charge_e": -0.58, "Löwdin_charge_e": -0.14, "Cl–W": {"length_Å": 2.529, "range_Å": [2.45, 2.76], "ICOHP_eV": -2.31, "ICOBI": 0.32}}, {"atoms": "4 Cl, bonded to 1 W", "height_over_those_Å": 0.64, "Bader_charge_e": -0.48, "Löwdin_charge_e": -0.23, "Cl–W": {"length_Å": 2.284, "ICOHP_eV": -5.03, "ICOBI": 0.92}}, {"atoms": "2 Cl, bonded to 2 W", "height_over_those_Å": 1.91, "Bader_charge_e": -0.57, "Löwdin_charge_e": -0.23, "Cl–W": {"length_Å": 2.502, "range_Å": [2.36, 2.64], "ICOHP_eV": -2.67, "ICOBI": 0.38}}, {"atoms": "2 Cl, bonded to 2 W, with at least one of those over 0.6 Å above it", "height_over_those_Å": 0.3, "Bader_charge_e": -0.61, "Löwdin_charge_e": -0.26, "Cl–W": {"length_Å": 2.488, "ICOHP_eV": -2.9, "ICOBI": 0.41}}], "lowest_and_highest_added_atom_over_the_starting_top_Å": [1.28, 5.87], "mean_distance_to_the_nearest_like_added_atom_Å": {"Cl": 3.13}, "the_surface's_atoms": [{"atoms": "6 W, bonded to 1 Cl of the added atoms", "rise_Å": -0.01, "Bader_charge_e": [-0.07, 0.28], "change_of_Löwdin_charge_e": 0.14, "back_bonds_an_atom": {"before": 6.0, "kept": 5.8, "broken": 0.2}, "kept_back_bonds": {"to": "W", "length_Å": [2.717, 2.712], "ICOHP_eV": [-2.6, -2.55], "ICOBI": [0.622, 0.597]}}, {"atoms": "3 W, bonded to 2 Cl of the added atoms", "rise_Å": 0.0, "Bader_charge_e": [-0.07, 0.34], "change_of_Löwdin_charge_e": 0.14, "back_bonds_an_atom": {"before": 6.0, "kept": 5.7, "broken": 0.3}, "kept_back_bonds": {"to": "W", "length_Å": [2.716, 2.726], "ICOHP_eV": [-2.6, -2.45], "ICOBI": [0.622, 0.582]}}, {"atoms": "2 W, bonded to 3 Cl of the added atoms", "rise_Å": 0.16, "Bader_charge_e": [-0.07, 0.43], "change_of_Löwdin_charge_e": 0.16, "back_bonds_an_atom": {"before": 6.0, "kept": 5.0, "broken": 1.0}, "kept_back_bonds": {"to": "W", "length_Å": [2.713, 2.777], "ICOHP_eV": [-2.6, -2.26], "ICOBI": [0.624, 0.557]}}, {"atoms": "1 lifted W, bonded to 6 Cl of the added atoms", "rise_Å": 4.35, "Bader_charge_e": [-0.07, 2.2], "change_of_Löwdin_charge_e": 1.03, "size_of_the_Hirshfeld_moment_μB": [0, 0.97], "back_bonds_an_atom": {"before": 6.0, "kept": 0.0, "broken": 6.0}}], "broken_back_bonds_in_the_cell": 6, "the_cell's_net_and_summed_absolute_moments_μB": {"after": [1.27, 1.3]}}, "levels_eV": {"work_function_before_and_after": {"r²SCAN+rVV10": [4.93, 5.75], "RPBE": [4.64, 5.42], "rev-vdW-DF2": [5.0, 5.61]}, "its_change": {"RPBE": 0.77, "rev-vdW-DF2": 0.61}}, "other_structures": {"others_that_r²SCAN+rVV10_relaxed_to_within_0.01_to_0.2_eV_a_cell": 1, "some_with_other_sites_or_bonds (which needn't be the next lowest)": [{"r²SCAN+rVV10_energy_above_this_one_eV_a_cell": 0.22, "added_atoms": "4 Cl bonded to 3 W; 3 Cl bonded to 1 W; 3 Cl bonded to 2 W, with at least one of those over 0.6 Å above it; 2 Cl bonded to 2 W. Broken bonds of the surface's own: 6."}, {"r²SCAN+rVV10_energy_above_this_one_eV_a_cell": 4.44, "added_atoms": "6 Cl bonded to 3 W; 4 Cl bonded to 1 W; 2 Cl bonded to 2 W. Broken bonds of the surface's own: 0."}]}, "structure": {"about": "Relaxed in r²SCAN+rVV10, in Cartesian Å, and without its 36 deepest atoms.", "cell": [[10.485, 0.0, 0.0], [-3.813, 8.088, 0.0], [0.0, 0.0, 28.0]], "added": ["Cl 0.47 7.48 16.75", "Cl 1.02 0.20 16.74", "Cl 3.23 2.12 15.11", "Cl -1.73 5.79 14.84", "Cl 0.49 7.60 13.38", "Cl 1.12 0.46 13.37", "Cl 3.11 5.33 13.04", "Cl 8.24 0.76 12.81", "Cl 0.51 3.48 12.79", "Cl 6.05 6.02 12.72", "Cl 5.43 2.75 12.68", "Cl 8.16 3.89 12.15"], "others": ["W -1.12 7.98 15.22", "W 4.62 4.68 11.08", "W 9.52 2.03 10.98", "W 0.03 7.41 10.95", "W 1.45 0.60 10.90", "W -0.41 4.81 10.89", "W 5.27 7.46 10.88", "W 6.66 0.67 10.87", "W 2.39 6.13 10.84", "W 7.62 5.96 10.84", "W 4.22 2.00 10.80", "W 1.92 3.27 10.79", "W 6.21 5.36 8.75", "W 8.08 1.38 8.74", "W 3.83 6.74 8.74", "W 10.47 0.00 8.73", "W 5.71 2.70 8.72", "W 0.48 2.69 8.71", "W -1.88 4.04 8.70", "W -1.43 6.73 8.69", "W 3.35 4.05 8.69", "W 0.97 5.41 8.68", "W 1.42 8.09 8.68", "W 2.84 1.31 8.65"]}, "run_times": ["r²SCAN+rVV10 relaxation of the starting surface in our DFT code, with other functionals' single points (60 atoms): 1,754 s on 16 vCPUs (AMD EPYC).", "r²SCAN+rVV10 relaxations of a gas in our DFT code, with other functionals' single points, 7 runs (1 to 6 atoms): 29 to 655 s each on 8 vCPUs (AMD EPYC).", "relaxations with the treatment undone, on the learned potential PET-MAD-S (1.6): 19 s on 32 vCPUs (AMD EPYC).", "r²SCAN+rVV10 relaxations of the surfaces that products leave behind, in our DFT code, with other functionals' single points, 2 runs (59 to 67 atoms): 633 to 1,809 s each on 32 vCPUs (AMD EPYC).", "basin hopping on the learned potentials PET-MAD-XS and PET-MAD-S (1.6), 2 runs (72 atoms): 1,229 to 1,260 s each on 16 vCPUs (AMD EPYC, Intel Xeon).", "random changes to structures, with no calculation: 4 s on 4 vCPUs (AMD EPYC).", "relaxations with a learned potential, and not DFT, 7 runs (72 atoms): 1 to 26 s each on one shared H100.", "r²SCAN+rVV10 relaxations of a coverage's candidates in our DFT code, with other functionals' single points, 2 runs (72 atoms): 4,341 to 10,262 s each on 32 vCPUs (AMD EPYC)."]}